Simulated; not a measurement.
{"formula": "LiLa2AgO2Se2", "space_group": "P-4m2", "property": "refractive index and optical absorption", "method": {"name": "r²SCAN by independent particles, moved to HSE06's gap, without excitons, local fields, phonons or spin–orbit coupling", "program": "dft", "known_error": "In our tests on 54 crystals with direct gaps over 1.2 eV, it missed the refractive index measured below the gap by 3% on average, while Abbe numbers were about a quarter too high, and absorption near the edge was often only half the measured."}, "notes": ["r²SCAN misplaces the f levels of La, so the transitions from or to them are unreliable.", "The onsets share the error of HSE06's gap. In our tests on 80 compounds of Cu or Ag, HSE06 missed the measured gap by 0.35 eV on average, and was usually too narrow.", "The remaining notes are on the crystal's structure and ground state.", "r²SCAN puts Cu's and Ag's filled d levels too high, so such a compound's gap is typically 0.6 to 1.1 eV too narrow, and can close."], "caution": "Some of these results are doubtful; see the notes after them.", "values": {"refractive_index_at_long_wavelengths": 2.41, "electronic_permittivity": 5.81, "refractive_index_at_589_nm": 2.55, "refractive_index_at_589_nm_by_polarisation": {"across c": 2.57, "along c": 2.51}, "birefringence_at_long_wavelengths": 0.038, "birefringence_at_589_nm": 0.053, "abbe_number": 13, "onset_of_direct_absorption_at_1_per_μm_eV": 3.02, "onset_above_band_gap_eV": 0.05, "onset_of_direct_absorption_at_10_per_μm_eV": 3.58, "direct_absorption_at_589_nm_per_μm": 0, "efficiency_of_an_ideal_solar_cell_0.5_μm_thick_by_direct_absorption_percent": 4.2}, "structure": {"cell": {"a": 4.12, "c": 9.234}, "sites": [["Li", "1a", 0, 0, 0], ["Ag", "1b", 0.5, 0.5, 0], ["La", "2g", 0, 0.5, 0.3692], ["O", "1c", 0.5, 0.5, 0.5], ["O", "1d", 0, 0, 0.5], ["Se", "2g", 0, 0.5, 0.8162]], "relaxed_in": "r²SCAN", "starting_structure": "a calculated one from the Open Quantum Materials Database"}, "ground_state": {"method": "r²SCAN", "program": "dft", "energy_above_hull_meV_per_atom": 2, "magnetic_order": "none"}, "notes_on_the_results": {"notes": ["Every transition is moved up by 0.48 eV, which makes the least direct gap 2.97 eV, as in HSE06. That is also its band gap.", "The transition across r²SCAN's least direct gap, at Γ, is allowed: its Kane energy 2|p|²/m is 3.48 eV, as a mean over polarisations (5.2 across c and 0.00 along c). That is summed over the 2 transitions within about 0.03 eV of the lowest.", "Some polarisation reaches 1 per μm at 3.00 eV, and at 3.45 eV all of them do, a spread of 0.45 eV. By axis, it is first reached at 3.00 eV across c and 3.45 eV along c.", "Up to 10 eV, the mean ε₂, smoothed by 0.1 eV, has peaks of 8.9 at 5.0 eV and 7.8 at 7.6 eV.", "Sunlight (AM1.5G) offers 2.0 mA/cm² above the band gap of 2.97 eV, of which a film 500 nm thick on a mirror, with no reflection at its front, absorbs 1.7. With only the radiative loss of a perfect absorber with that gap, a film's efficiency would be 4.2%.", "Spin–orbit coupling, which is left out, narrows the band gap by 0.09 eV, and may move the onsets by as much."]}, "run_times": {"this_property": ["HSE06 single point with band energies (8 atoms, 64 k-points, bands at 1 k-point): 19 s on 16 vCPUs (AMD EPYC).", "r²SCAN single point with independent-particle optics (8 atoms, 100 k-points, 50-point k-mesh for the optics, 99 bands, k·p interpolation between the k-points): 24 s on 4 vCPUs (AMD EPYC).", "r²SCAN single point with independent-particle optics (8 atoms, 100 k-points, 1 k-point for the optics, 38 empty bands): 10 s on 4 vCPUs (Intel Xeon).", "Together these used 7.3 vCPU-minutes."]}}